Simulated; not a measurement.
{"material": "amorphous Si₅₂La₂₅Zr₂₃ oxynitride with 12% N", "nominal_atomic_percent": {"La": 9.03, "N": 7.67, "O": 56.22, "Si": 18.78, "Zr": 8.31}, "how_its_cells_were_made": "The learned potential PET-MAD-S 1.6 cooled 6 melts of about 98 atoms (starting temperature 3900 to 4400 K) at 86 to 98 K/ps, with its pressure corrected to DFT's, to 45% of their starting temperature, and then to 300 K in a few ps. VASP, in r²SCAN+rVV10 without spin, then relaxed each glass's atoms and volume at 0 K. Springs kept the hot anions from pairing. So fast a quench leaves more disorder than a real glass has, and the composition may really crystallise or unmix.", "cell": "Number 3 of 6. One cell's values scatter about the glass's.", "atoms_in_the_cell": {"La": 9, "N": 7, "O": 55, "Si": 18, "Zr": 8}, "structure": {"method": "A learned potential's quench, last relaxed in r²SCAN+rVV10 by our DFT code.", "cubic_cell_side_angstrom": 10.841, "positions_angstrom": {"La": [[6.16, 6.18, 9.57], [9.37, 10.52, 1.97], [7.53, 6.52, 2.8], [7.18, 2.57, 4.28], [1.9, 9.81, 5.49], [1.15, 7.7, 8.62], [5.1, 1.05, 7.82], [5.14, 9.7, 0.93], [1.37, 0.78, 9.69]], "N": [[4.69, 2.51, 3.99], [0.06, 1.07, 5.94], [9.9, 6.05, 2.95], [1.02, 3.36, 9.84], [3.7, 4.23, 6.42], [9.27, 10.07, 6.29], [5.97, 5.52, 7.08]], "O": [[8.84, 3.54, 2.41], [7.95, 7.61, 8.82], [6.37, 9.56, 5.54], [0.24, 8.4, 1.75], [6.59, 1.74, 9.84], [3.93, 8.47, 4.86], [8.87, 8.46, 3.04], [9.85, 0.82, 8.64], [1.79, 9.07, 10.47], [4.67, 1.12, 0.78], [4.49, 5.95, 4.65], [9.33, 9.35, 10.29], [0.42, 7.93, 4.33], [0.12, 1.94, 2.62], [2.88, 8.54, 2.06], [5.53, 7.96, 7.73], [7.26, 10.36, 0.63], [7.2, 10.34, 8.19], [3.56, 4.71, 2.48], [2.26, 2.32, 1.26], [8.57, 0.69, 4.02], [0.83, 10.07, 7.76], [1.29, 10.75, 1.39], [0.62, 4.52, 1.24], [10.15, 6.83, 10.3], [3.76, 0.47, 5.7], [7.19, 4.86, 4.59], [0.01, 10.31, 3.89], [5.07, 6.19, 1.33], [9.83, 3.27, 5.0], [6.2, 2.79, 6.51], [9.96, 7.52, 7.15], [8.54, 4.03, 10.7], [3.05, 5.97, 8.33], [5.43, 3.76, 0.47], [7.02, 2.23, 1.52], [0.02, 5.57, 5.61], [4.8, 3.59, 8.61], [5.66, 8.18, 3.11], [1.97, 7.24, 6.18], [9.25, 1.56, 0.38], [7.54, 7.19, 5.56], [4.61, 10.22, 9.35], [10.8, 5.35, 8.27], [2.93, 1.75, 8.53], [1.45, 3.26, 4.49], [3.2, 8.63, 7.78], [4.66, 7.85, 10.12], [1.06, 3.29, 7.04], [8.58, 5.15, 6.89], [7.72, 7.18, 0.44], [2.56, 0.76, 3.47], [4.99, 10.6, 3.52], [1.99, 5.93, 3.86], [3.07, 4.6, 0.04]], "Si": [[10.29, 7.66, 3.02], [9.8, 0.13, 4.92], [7.28, 5.66, 6.01], [1.77, 3.66, 0.47], [4.06, 0.99, 4.18], [10.34, 0.09, 7.28], [9.99, 5.92, 6.97], [1.61, 9.1, 1.22], [4.48, 8.73, 8.77], [5.26, 3.99, 7.09], [4.33, 4.75, 1.08], [8.81, 7.8, 10.22], [1.52, 1.28, 2.32], [5.81, 2.13, 0.39], [0.38, 2.73, 5.7], [1.09, 6.62, 5.0], [8.47, 2.84, 1.0], [5.33, 9.21, 4.38]], "Zr": [[3.39, 4.0, 4.44], [10.59, 4.16, 3.27], [4.02, 6.7, 6.69], [3.85, 6.89, 3.07], [2.6, 3.81, 8.26], [7.77, 8.74, 6.92], [8.1, 0.25, 9.77], [10.33, 4.77, 10.17]]}}, "density": {"method": "The volume that VASP's r²SCAN+rVV10 gave after the learned potential's quench.", "known_error": "It was 4% from the measured density (root mean square) in 45 oxide glasses and dense films.", "g_per_cm3": 4.51}, "thermal_conductivity": {"method": "Calculated by the harmonic theory of Allen and Feldman, in r²SCAN+rVV10 without spin, by our plane-wave PAW DFT code. That relaxed the cell's atoms again at its volume, to 0.003 eV/Å, and found its force constants by perturbation theory, at 500 eV and Γ. They were interpolated to 4×4×4 wavevectors, with the long-ranged forces of the Born charges. A mode's diffusivity sums its couplings to the others by the heat flux, and we gave that sum's delta function a Gaussian's standard deviation of 1.3 meV, which is four spacings of the lower half of the modes. The modes have Bose–Einstein statistics, and the structure is frozen at every temperature. Anharmonicity, the long free paths of sound waves, any electrons' heat and a film's interfaces are left out.", "known_error": "It usually reads low, and it failed its check on films. For about 55 bulk oxide glasses at room temperature, it gave a median 0.8 of the measured value, and 0.65 to 1.1 for eight in ten. About a quarter of those were measured as diffusivities, which we multiplied by our own heat capacities. For 19 oxide and nitride films the median was 0.8 too, but that range was 0.5 to 1.6, and it predicted the changes between one laboratory's films no better than assuming none. In–Zn and In–Ga–Zn oxides read 0.45 to 0.75, and no oxide of Hf or Zr could be checked. Other temperatures are nearly unchecked, and the cold values can be much lower still, as Si₃N₄'s was at 100 K.", "at_300_k_w_per_m_k": 0.706, "along_x_y_and_z_at_300_k_w_per_m_k": [0.661, 0.774, 0.682], "by_temperature_w_per_m_k": {"100 K": 0.368, "150 K": 0.501, "200 K": 0.592, "250 K": 0.658, "300 K": 0.706, "400 K": 0.77, "500 K": 0.809, "600 K": 0.833}}, "dielectric_response": {"method": "Perturbation theory in r²SCAN+rVV10 by our DFT code, on a shifted 2×2×2 mesh, with the ions' part from the harmonic modes at Γ. One soft mode can dominate that part in a cell.", "known_error": "These weren't themselves checked against measurements. In 356 oxide cells both constants were a median 2% above those of a method in VASP, whose static constant erred by about 25% against measured oxides. That one was 1.6 to 1.8 times too high for five of nine films with much La or Zr, and only 0.4 to 0.6 of the four highest measured constants, those of Nb₂O₅, SrTa₂O₆, LaLuO₃ and a bismuth borate.", "electronic_dielectric_constant": 3.65, "static_dielectric_constant": 13.9, "mean_born_charges_e": {"La": 4.16, "N": -2.58, "O": -2.11, "Si": 3.27, "Zr": 4.75}}, "run_times": ["r²SCAN+rVV10 relaxation, perturbation theory with a field and Allen–Feldman sums in our DFT code (97 atoms): 461 s on 16 vCPUs (AMD EPYC)."]}